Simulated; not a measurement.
{"formula": "Pt3Ge2", "space_group": "Pnma", "property": "phonon spectrum", "method": {"name": "harmonic phonons by finite displacements in r²SCAN", "program": "The DFT code for the forces and phonopy 4.13 for the interpolation, with our own scripts for the force constants and sums", "known_error": "In our tests on crystals that r²SCAN makes metals without moments, the entropy at 298 K was typically 2% from the measured one and at worst 13% too low (13 crystals), the highest optical frequency at Γ, without any longitudinal shift, typically 4% and at worst 14% (14), and the zone's boundary wasn't tested."}, "notes": ["The force constants are from frozen waves at 8 distinct wavevectors, on a superlattice that is at least 13 Å across.", "The electrons are smeared by 0.15 eV, which weakens any anomaly that comes from the Fermi surface.", "The sums over the modes are given whether or not the crystal survives to each temperature, and leave out anharmonicity, thermal expansion and the electrons' part.", "The k-points can move a metal's low modes far: in our tests a denser mesh raised one by half in one metal, and made a large imaginary one real in another.", "An instability that the Fermi surface causes between the calculated wavevectors could be missed, as could a weak one to a uniform strain.", "The Debye temperature is that of a Debye spectrum with the same mean frequency, and can lie far from the usual one, which rests on the sound waves.", "The dispersion's lines are in the reciprocal axes of the conventional cell, and run from Γ up to the wave that doubles the primitive cell. A point with * is interpolated, which is least sure for the lowest branches, and can make a real mode imaginary. Only the lowest and the highest modes are listed, and … stands for the rest.", "Wavevectors q are in the reciprocal axes of the conventional cell.", "The values leave out spin–orbit coupling."], "values": {"has_imaginary_modes": false, "highest_frequency_cm-1": 246, "optical_frequencies_at_gamma_cm-1": [32, 33, 38, 43, 46, 48, 48, 49, 53, 54, 55, 58, 59, 62, 62, 62, 63, 64, 64, 65, 65, 65, 66, 67, 67, 71, 73, 77, 77, 80, 81, 81, 84, 86, 87, 87, 87, 87, 89, 90, 96, 96, 100, 101, 102, 104, 105, 106, 108, 108, 109, 109, 113, 115, 117, 117, 119, 121, 126, 126, 133, 134, 137, 137, 138, 139, 140, 140, 142, 143, 144, 144, 147, 151, 153, 157, 159, 160, 163, 163, 163, 164, 167, 168, 169, 170, 170, 172, 172, 173, 174, 177, 183, 192, 192, 196, 196, 203, 203, 204, 206, 206, 208, 214, 215, 215, 216, 218, 219, 222, 222, 223, 223, 231, 232, 240, 246], "frequencies_at_zone_boundary_cm-1": {"q = (1/2, 0, 0)": [22, 22, 29, 29, 36, 36, 47, 47, 53, 53, 55, 55, 56, 56, 56, 56, 58, 58, 60, 60, 62, 62, 63, 63, 64, 64, 65, 65, 68, 68, 78, 78, 78, 78, 82, 82, 83, 83, 85, 85, 93, 93, 96, 96, 97, 97, 101, 101, 104, 104, 105, 105, 109, 109, 112, 112, 117, 117, 119, 119, 126, 126, 128, 128, 131, 131, 137, 137, 139, 139, 143, 143, 144, 144, 150, 150, 152, 152, 159, 159, 161, 161, 162, 162, 165, 165, 165, 165, 172, 172, 172, 172, 172, 172, 179, 179, 192, 192, 196, 196, 203, 203, 206, 206, 210, 210, 212, 212, 215, 215, 218, 218, 221, 221, 223, 223, 232, 232, 242, 242], "q = (0, 1/2, 0)": [39, 39, 41, 41, 43, 43, 45, 45, 45, 45, 50, 50, 53, 53, 53, 53, 59, 59, 59, 59, 63, 63, 69, 69, 70, 70, 70, 70, 72, 72, 76, 76, 80, 80, 83, 83, 84, 84, 87, 87, 90, 90, 96, 96, 98, 98, 100, 100, 104, 104, 108, 108, 113, 113, 114, 114, 122, 122, 122, 122, 126, 126, 127, 127, 134, 134, 135, 135, 139, 139, 139, 139, 140, 140, 141, 141, 151, 151, 153, 153, 155, 155, 164, 164, 169, 169, 170, 170, 172, 172, 172, 172, 174, 174, 179, 179, 193, 193, 193, 193, 208, 208, 209, 209, 209, 209, 210, 210, 220, 220, 220, 220, 223, 223, 224, 224, 230, 230, 232, 232], "q = (0, 0, 1/2)": [40, 40, 40, 40, 46, 46, 52, 52, 57, 57, 59, 59, 62, 62, 62, 62, 63, 63, 67, 67, 68, 68, 71, 71, 71, 71, 75, 75, 75, 75, 78, 78, 79, 79, 82, 82, 82, 82, 83, 83, 86, 86, 92, 92, 98, 98, 103, 103, 106, 106, 109, 109, 111, 111, 111, 111, 112, 112, 114, 114, 120, 120, 130, 130, 132, 132, 136, 136, 139, 139, 140, 140, 144, 144, 147, 147, 149, 149, 152, 152, 160, 160, 163, 163, 168, 168, 169, 169, 186, 186, 187, 187, 191, 191, 192, 192, 194, 194, 195, 195, 196, 196, 197, 197, 204, 204, 207, 207, 210, 210, 213, 213, 216, 216, 220, 220, 232, 232, 235, 235], "q = (1/2, 1/2, 0)": [41, 41, 41, 41, 42, 42, 42, 42, 44, 44, 44, 44, 53, 53, 53, 53, 58, 58, 58, 58, 69, 69, 69, 69, 73, 73, 73, 73, 77, 77, 77, 77, 79, 79, 79, 79, 82, 82, 82, 82, 96, 96, 96, 96, 100, 100, 100, 100, 106, 106, 106, 106, 113, 113, 113, 113, 121, 121, 121, 121, 125, 125, 125, 125, 134, 134, 134, 134, 140, 140, 140, 140, 147, 147, 147, 147, 151, 151, 151, 151, 156, 156, 156, 156, 169, 169, 169, 169, 172, 172, 172, 172, 177, 177, 177, 177, 193, 193, 193, 193, 208, 208, 208, 208, 210, 210, 210, 210, 220, 220, 220, 220, 224, 224, 224, 224, 231, 231, 231, 231], "q = (1/2, 0, 1/2)": [42, 42, 44, 44, 46, 46, 46, 46, 55, 55, 58, 58, 61, 61, 62, 62, 63, 63, 65, 65, 66, 66, 68, 68, 73, 73, 75, 75, 77, 77, 77, 77, 84, 84, 84, 84, 84, 84, 86, 86, 87, 87, 88, 88, 101, 101, 103, 103, 106, 106, 106, 106, 109, 109, 113, 113, 113, 113, 115, 115, 124, 124, 125, 125, 131, 131, 131, 131, 143, 143, 144, 144, 146, 146, 148, 148, 149, 149, 150, 150, 161, 161, 161, 161, 168, 168, 169, 169, 187, 187, 187, 187, 193, 193, 193, 193, 193, 193, 193, 193, 197, 197, 198, 198, 203, 203, 205, 205, 211, 211, 212, 212, 217, 217, 219, 219, 232, 232, 235, 235], "q = (0, 1/2, 1/2)": [45, 45, 48, 48, 50, 50, 54, 54, 54, 54, 57, 57, 61, 61, 61, 61, 64, 64, 67, 67, 67, 67, 70, 70, 70, 70, 72, 72, 76, 76, 76, 76, 78, 78, 78, 78, 86, 86, 87, 87, 91, 91, 93, 93, 101, 101, 105, 105, 106, 106, 107, 107, 110, 110, 113, 113, 123, 123, 125, 125, 127, 127, 128, 128, 129, 129, 132, 132, 137, 137, 138, 138, 142, 142, 145, 145, 149, 149, 149, 149, 157, 157, 159, 159, 170, 170, 170, 170, 189, 189, 190, 190, 192, 192, 192, 192, 193, 193, 196, 196, 196, 196, 197, 197, 205, 205, 205, 205, 208, 208, 209, 209, 225, 225, 225, 225, 228, 228, 228, 228], "q = (1/2, 1/2, 1/2)": [50, 50, 50, 50, 51, 51, 51, 51, 55, 55, 55, 55, 57, 57, 57, 57, 66, 66, 66, 66, 70, 70, 70, 70, 71, 71, 71, 71, 75, 75, 75, 75, 79, 79, 79, 79, 83, 83, 83, 83, 98, 98, 98, 98, 101, 101, 101, 101, 106, 106, 106, 106, 110, 110, 110, 110, 123, 123, 123, 123, 127, 127, 127, 127, 133, 133, 133, 133, 138, 138, 138, 138, 145, 145, 145, 145, 146, 146, 146, 146, 158, 158, 158, 158, 170, 170, 170, 170, 189, 189, 189, 189, 191, 191, 191, 191, 194, 194, 194, 194, 197, 197, 197, 197, 205, 205, 205, 205, 208, 208, 208, 208, 225, 225, 225, 225, 228, 228, 228, 228]}, "dispersion_cm-1": {"(ζ, 0, 0)": {"ζ = 0": [0, 0, 0, 32, 33, 38, 43, 46, 48, 48, 49, 53, 54, 55, 58, 59, 62, "…", 223, 231, 232, 240, 246], "ζ = 1/4*": [12, 15, 28, 32, 33, 34, 41, 46, 47, 49, 51, 55, 55, 57, 59, 59, "…", 223, 232, 232, 241, 245], "ζ = 1/2": [22, 22, 29, 29, 36, 36, 47, 47, 53, 53, 55, 55, 56, 56, 56, 56, 58, 58, 60, 60, 62, 62, 63, 63, 64, 64, 65, 65, 68, 68, "…", 219, 219, 221, 221, 223, 223, 232, 232, 242, 242]}, "(0, ζ, 0)": {"ζ = 0": [0, 0, 0, 32, 33, 38, 43, 46, 48, 48, 49, 53, 54, 55, 58, 59, 62, "…", 223, 231, 232, 240, 246], "ζ = 1/4*": [20, 22, 36, 37, 40, 44, 46, 47, 47, 48, 50, 52, 53, 53, 58, 59, "…", 224, 228, 228, 237, 242], "ζ = 1/2": [39, 39, 41, 41, 43, 43, 45, 45, 45, 45, 50, 50, 53, 53, 53, 53, 59, 59, 59, 59, 63, 63, 69, 69, 70, 70, 70, 70, 72, 72, "…", 220, 220, 223, 223, 224, 224, 230, 230, 232, 232]}, "(0, 0, ζ)": {"ζ = 0": [0, 0, 0, 32, 33, 38, 43, 46, 48, 48, 49, 53, 54, 55, 58, 59, 62, "…", 223, 231, 232, 240, 246], "ζ = 1/4*": [20, 22, 41, 42, 43, 48, 49, 51, 51, 53, 54, 54, 55, 58, 58, "…", 226, 227, 227, 238, 242], "ζ = 1/2": [40, 40, 40, 40, 46, 46, 52, 52, 57, 57, 59, 59, 62, 62, 62, 62, 63, 63, 67, 67, 68, 68, 71, 71, 71, 71, 75, 75, 75, 75, "…", 213, 213, 216, 216, 220, 220, 232, 232, 235, 235]}}, "density_of_states": {"bin_width_cm-1": 20, "percent_of_modes": [0, 2, 11, 16, 9, 11, 9, 11, 7, 8, 9, 6, 0]}, "mean_frequency_cm-1": 127, "mean_frequency_by_element_cm-1": {"Pt": 100, "Ge": 169}, "debye_temperature_of_the_mean_frequency_K": 245, "widest_gap_cm-1": 0, "zero_point_energy_meV_per_atom": 23.7, "vibrational_free_energy_meV_per_atom": {"50 K": 23, "100 K": 17, "200 K": -8, "298 K": -45, "600 K": -202, "1000 K": -469}, "vibrational_entropy_J_per_K_mol_atoms": {"50 K": 6.1, "100 K": 16.4, "200 K": 31.1, "298 K": 40.5, "600 K": 57.6, "1000 K": 70.2}, "isochoric_heat_capacity_J_per_K_mol_atoms": {"50 K": 10.6, "100 K": 18.6, "200 K": 23.0, "298 K": 24.0, "600 K": 24.7, "1000 K": 24.9}, "isochoric_specific_heat_at_298_K_J_per_g_K": 0.164, "mean_on_site_force_constant_N_per_m": {"Pt": 139, "Ge": 132}, "rms_displacement_along_one_axis_at_298_K_Å": {"Pt": 0.084, "Ge": 0.082}, "rms_displacement_along_one_axis_at_0_K_Å": {"Pt": 0.033, "Ge": 0.04}, "rms_displacement_by_axis_at_298_K_Å": {"Pt": {"a": 0.077, "b": 0.074, "c": 0.099}, "Ge": {"a": 0.089, "b": 0.079, "c": 0.079}}}, "structure": {"cell": {"a": 12.304, "b": 7.576, "c": 6.913}, "sites": [["Pt", "4c", 0.2152, 0.25, 0.1515], ["Pt", "4c", 0.2169, 0.25, 0.5936], ["Pt", "8d", 0.0889, 0.5593, 0.1272], ["Pt", "8d", 0.0911, 0.5583, 0.6241], ["Ge", "4c", 0.0063, 0.25, 0.1271], ["Ge", "4c", 0.0088, 0.25, 0.6216], ["Ge", "8d", 0.2462, 0.0243, 0.8744]], "relaxed_in": "r²SCAN", "starting_structure": "a measured one from the Crystallography Open Database"}, "ground_state": {"method": "r²SCAN", "program": "dft", "energy_above_hull_meV_per_atom": 5, "magnetic_order": "none"}, "notes_on_the_results": {"notes": ["The zone's boundary is listed only where a wave doubles the cell. The softest mode there has 82% of its kinetic energy on Pt and 18% on Ge, and moves the atoms mostly along c.", "The spectrum has no gap wider than 6 cm⁻¹."]}, "run_times": {"this_property": ["r²SCAN single point, 146 runs: from 37 s (40 atoms, 64 k-points) to 4.0 min (80 atoms, 32 k-points) on 16 vCPUs (AMD EPYC), summing to 5.9 h.", "phonopy, phonon spectrum and thermal properties from given force constants (40 atoms): 2 s on 4 vCPUs (AMD EPYC).", "phonopy, phonon density of states from given force constants (40 atoms): 2 s on 4 vCPUs (AMD EPYC).", "phonopy, phonon dispersion from given force constants (40 atoms): 2 s on 4 vCPUs (AMD EPYC).", "Together these used 95 vCPU-hours."]}}